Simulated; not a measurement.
{"title": "On β-Si₃N₄(0001) with 6.0 F and 6.0 NH per nm², SiHCl(CH₃)₂ hands one Cl to one Si atom, and leaves with one of the surface's halogen atoms", "sort": "barrier of a ligand exchange", "process": "A model of a step in thermal atomic layer etching. Materials and reagents are varied systematically, so this pair needn't be a known or workable etch.", "equation": "F* + SiHCl(CH₃)₂ → Cl* + SiHF(CH₃)₂", "notation": "A star marks what is bound to the surface. Each gas is the one written molecule, though some would condense or form dimers, as those of Al and Ga do strongly.", "surface": "β-Si₃N₄(0001) with 6.0 F and 6.0 NH per nm². The reacting atom is one of the top Si atoms, chosen for its bonds to F. It starts with 3 N and 1 F as neighbours, of which 1 F is terminal. Only paths that hand the ligand to that atom were searched.", "series": [{"series": "On fluorides and fluorinated surfaces, SiHCl(CH₃)₂ hands one Cl to a metal atom, and leaves with one of the surface's halogen atoms", "what_changes": "the surface", "here": "β-Si₃N₄(0001) with 6.0 F and 6.0 NH per nm²"}, {"series": "On β-Si₃N₄(0001) with 6.0 F and 6.0 NH per nm², a reagent hands one Cl to one Si atom, and leaves with one of the surface's halogen atoms", "what_changes": "the reagent", "here": "SiHCl(CH₃)₂"}, {"series": "On β-Si₃N₄(0001) with 6.0 F and 6.0 NH per nm², a compound of Si hands one Cl to one Si atom, and leaves with one of the surface's halogen atoms", "what_changes": "the ligands that stay", "here": "SiHCl(CH₃)₂"}], "method": {"slab": "The slab was cut from the bulk crystal, with five atomic planes. Its lowest layers are held at the bulk's places, and their cut bonds are capped with H. Its top was annealed with the learned potential PET-MAD-S 1.6, and r²SCAN+rVV10 then chose among several forms. For this record DFT relaxed all but the 60 held atoms of the slab's 141 (Si₄₅N₆₀H₂₇F₉), in a periodic cell of 13.16 by 13.16 Å at 120° (1.50 nm²) that is 25 Å high.", "dft": "Plane-wave PAW DFT, with a cutoff of 570 eV (around which the plane waves fade out), the Γ point alone, Gaussian smearing of 0.02 eV and a dipole correction. Each gas is one molecule in a box, at the same cutoff. Structures were converged on r²SCAN+rVV10's own forces, to 0.03 eV/Å unless a doubt says otherwise, by our optimiser, in which a learned potential only chooses the next point. Each energy is then a single point with a search for lower electronic states, magnetic ones included. The values in HSE06-D3(BJ), rev-vdW-DF2, RPBE and ωB97M-V are such single points on r²SCAN+rVV10's structures, and not those methods' own minima or saddles. RPBE has no dispersion term, so can put a state that dispersion binds, as it does a large adsorbed molecule, far too high.", "search": "Paths were searched with the potential PET-MAD (PET-MAD-S 1.6, learned from r²SCAN without spin), with D3(BJ) added. From 1 choice of reacting atoms it relaxed 224 poses with the bonds half made, tried to climb from 32 of them to saddles, and drove the bonds from 20 other starts, and found 51 paths, repeats included. 3 of the lowest paths were then tried in DFT. The record gives one that runs downhill from the gas if there is one, and otherwise the lowest, preferring those without side reactions. Each saddle has a negative curvature in DFT, and was followed down on both sides. A lower path, or another reaction altogether, may exist. Any barrier between the gas and the path's start wasn't searched for in DFT. Where a path's products lie above its saddle, it was ranked mostly by their energy in the potential. The potential also searched for deeper bound states, from about 30 starts in which the ligand had already passed. By the potential, none was deep enough for its rise to the products to exceed the path's largest.", "clusters": "A value “on a cluster” is the slab's in ωB97M-V, plus the named method's less ωB97M-V's on C2H13ClFN3Si2, which is cut from each structure around the reacting atoms, with H on its 5 cut bonds. A gas is its own cluster. Those runs are the DFT code's, all-electron and scalar-relativistic, with the functionals in x2c-TZVPPall with added diffuse functions, and with no counterpoise correction. CCSD(T) is on restricted Hartree–Fock orbitals, with a frozen core and frozen natural orbitals, in x2c-TZVPPall, and MP2 adds the step to x2c-QZVPPall with diffuse functions, without extrapolating. Whatever the cluster leaves out, such as most of a molecule's binding by dispersion, stays the hybrid's. As a test of the cut, the change from r²SCAN+rVV10 to ωB97M-V in the barrier differs by 0.03 eV between cluster and slab, or 1% of that value.", "zero_point_terms": "They are harmonic, from the vibrations of 17 atoms at and around the reacting bonds, with all the others held.", "warnings": "The optimiser's points go through the program's interface for dynamics, which can warn of a trajectory's energy whenever the search jumps to an unrelated structure. A real change of electronic state at a given structure shows against its single point, and is then listed as a doubt."}, "known_errors": ["This sort missed our check against the temperatures at which chlorosilanes begin to exchange Cl for F on fluoride powders, which tests only an order. Over 14 cases, the path's highest point over the free reagent in r²SCAN+rVV10 put 16 of 22 like pairs (73%) in the measured order, where the mark was 75% and chance gives 50%. No other reagent or sort of surface was tested. Si(CH₃)₄, which doesn't react, lay above SiCl₄ on 5 of the 5 fluorides that have both values, where the mark was 5 of 6. No single step's measured barrier was found.", "A search with twice the effort and another seed led DFT to a highest saddle or a product over 0.1 eV lower in 8 of 28 repeated cases (by up to 1.19 eV), and to another sort of outcome in 3. On bare oxides alone, it found a lower one in 4 of 7. A finer k-mesh changed 14 cases' energies by 0.003 eV on average (0.4% of their mean size), and by at most 0.01.", "Molecules and crystals passed our check of the changes between like cases, against measured or tabulated enthalpies, which include the vibrations that these energies lack. r²SCAN+rVV10's mean errors, with their shares of the enthalpies' mean size, were 0.17 eV (5%) for 19 sublimations of halides, 0.10 eV (9%) for 13 gaseous dimers and adducts, 0.31 eV (33%) for 9 gas reactions that each exchange two to four F for Cl (half of it from InF₃ alone) and 0.33 eV (35%) for 4 reactions that form gaseous acetylacetonates. In the first two groups its values mostly lie above the enthalpies. On r²SCAN+rVV10's structures the four shares were 4, 8, 50 and 52% in HSE06-D3(BJ); 11, 10, 39 and 46% in rev-vdW-DF2; 43, 42, 41 and 53% in RPBE; 4, 5, 35 and 24% in ωB97M-V.", "Energies are electronic ones, extrapolated to no smearing, with no zero-point, thermal or entropy terms and no spin–orbit coupling. They hold for this slab and coverage, and the slab's size wasn't varied for this case."], "reacting_bonds": {"site_and_mechanism": "Si goes to a terminal F of the same Si atom", "bonds_to_form": ["Cl144–Si85", "Si142–F133"], "bonds_to_break": ["Si142–Cl144"], "bonds_free_to_break_or_stay": ["F133–Si85"]}, "outcome": "One saddle was found on the path.", "values": [{"quantity": "barrier", "definition": "The energy of the saddle less that of the adsorbed complex. The path itself starts 0.23 eV above the latter, and no barrier between those two was calculated.", "eV": {"r²SCAN+rVV10": 2.28, "CCSD(T) on a cluster": 2.39, "HSE06-D3(BJ)": 2.33, "rev-vdW-DF2": 2.19, "RPBE": 2.61, "ωB97M-V": 2.25}, "agreement": "The slab's 4 methods with dispersion span 0.14 eV, or 6% of r²SCAN+rVV10's value.", "zero_point_term_to_add_eV": {"r²SCAN+rVV10": -0.01}}, {"quantity": "saddle's energy from the gas", "definition": "The energy of the saddle less that of the reactants apart. It's negative where the saddle lies below the gas's level.", "eV": {"r²SCAN+rVV10": 1.76, "CCSD(T) on a cluster": 1.82, "HSE06-D3(BJ)": 1.74, "rev-vdW-DF2": 1.75, "RPBE": 2.93, "ωB97M-V": 1.68}, "agreement": "The slab's 4 methods with dispersion agree on the sign, and span 0.08 eV, or 5% of r²SCAN+rVV10's value. RPBE, without dispersion, has the same sign as r²SCAN+rVV10.", "zero_point_term_to_add_eV": {"r²SCAN+rVV10": 0.03}}, {"quantity": "reverse barrier", "definition": "The energy of the saddle less that of the path's end.", "eV": {"r²SCAN+rVV10": 1.98, "CCSD(T) on a cluster": 2.08, "HSE06-D3(BJ)": 2.05, "rev-vdW-DF2": 1.93, "RPBE": 2.34, "ωB97M-V": 1.96}, "agreement": "The slab's 4 methods with dispersion span 0.12 eV, or 6% of r²SCAN+rVV10's value.", "zero_point_term_to_add_eV": {"r²SCAN+rVV10": 0.01}}, {"quantity": "largest rise", "definition": "Each method's own largest rise from one state to a later one, between the reactants and the products, among the states that it calculated. In r²SCAN+rVV10 it's from the adsorbed complex to the saddle.", "eV": {"r²SCAN+rVV10": 2.28, "CCSD(T) on a cluster": 2.39, "HSE06-D3(BJ)": 2.33, "rev-vdW-DF2": 2.19, "RPBE": 2.93, "ωB97M-V": 2.25}, "agreement": "The slab's 4 methods with dispersion span 0.14 eV, or 6% of r²SCAN+rVV10's value.", "zero_point_term_to_add_eV": {"r²SCAN+rVV10": -0.01}}, {"quantity": "adsorption energy", "definition": "The energy of the adsorbed complex less that of the reactants apart. It's negative where the gas binds, before it reacts. Only places near the reacting sites were searched.", "eV": {"r²SCAN+rVV10": -0.53, "CCSD(T) on a cluster": -0.57, "HSE06-D3(BJ)": -0.6, "rev-vdW-DF2": -0.44, "RPBE": 0.32, "ωB97M-V": -0.57}, "agreement": "The slab's 4 methods with dispersion agree on the sign, and span 0.16 eV, or 30% of r²SCAN+rVV10's value. RPBE, without dispersion, has the opposite sign to r²SCAN+rVV10.", "zero_point_term_to_add_eV": {"r²SCAN+rVV10": 0.04}}, {"quantity": "reaction energy", "definition": "The energy of the products apart less that of the reactants apart. It's negative where the step releases energy. The surface after was relaxed from this path's end, and may not be in its lowest form.", "eV": {"r²SCAN+rVV10": 0.26, "CCSD(T) on a cluster": 0.24, "HSE06-D3(BJ)": 0.18, "rev-vdW-DF2": 0.23, "RPBE": 0.37, "ωB97M-V": 0.22}, "agreement": "The slab's 4 methods with dispersion agree on the sign, and span 0.08 eV, or 31% of r²SCAN+rVV10's value. RPBE, without dispersion, has the same sign as r²SCAN+rVV10.", "zero_point_term_to_add_eV": {"r²SCAN+rVV10": -0.01}}, {"quantity": "reaction energy before anything leaves", "definition": "The energy of the path's end less that of the reactants apart.", "eV": {"r²SCAN+rVV10": -0.23, "CCSD(T) on a cluster": -0.25, "HSE06-D3(BJ)": -0.31, "rev-vdW-DF2": -0.18, "RPBE": 0.59, "ωB97M-V": -0.28}, "agreement": "The slab's 4 methods with dispersion agree on the sign, and span 0.13 eV, or 57% of r²SCAN+rVV10's value. RPBE, without dispersion, has the opposite sign to r²SCAN+rVV10.", "zero_point_term_to_add_eV": {"r²SCAN+rVV10": 0.02}}, {"quantity": "desorption energy of what leaves", "definition": "The energy of the products apart less that of the path's end. It includes the surface's relaxation afterwards, and no barrier to it was searched for.", "eV": {"r²SCAN+rVV10": 0.49, "CCSD(T) on a cluster": 0.49, "HSE06-D3(BJ)": 0.5, "rev-vdW-DF2": 0.4, "RPBE": -0.23, "ωB97M-V": 0.51}, "agreement": "The slab's 4 methods with dispersion agree on the sign, and span 0.11 eV, or 22% of r²SCAN+rVV10's value. RPBE, without dispersion, has the opposite sign to r²SCAN+rVV10.", "zero_point_term_to_add_eV": {"r²SCAN+rVV10": -0.03}}], "rate_constants": {"about": "log₁₀ of rates in s⁻¹ over one saddle at one site, by harmonic transition-state theory. Each takes its method's energies, and r²SCAN+rVV10's quantum vibrations of the atoms that the zero-point terms cover, with those under 50 cm⁻¹ raised to that. The spread is that of the methods with dispersion. It isn't the whole error, since tunnelling, other paths, anharmonic motion and the other atoms' entropy are left out. None is given where a barrier is too low for the theory, or from a molecule that the method binds by under 3kT. They haven't been checked against measurements, and aren't rates of growth or etching.", "tables": [{"of": "From the gas over the saddle. It's for a free site and an ideal gas at 1 Torr, and holds while adsorbed molecules mostly desorb again. None is given where they would mostly fill the site.", "rates": [{"celsius": 150, "log10_per_second": {"r²SCAN+rVV10": -21.7, "CCSD(T) on a cluster": -22.5, "HSE06-D3(BJ)": -21.5, "rev-vdW-DF2": -21.7, "RPBE": -35.7, "ωB97M-V": -20.8}, "spread_in_decades": 1.7}, {"celsius": 250, "log10_per_second": {"r²SCAN+rVV10": -17.6, "CCSD(T) on a cluster": -18.2, "HSE06-D3(BJ)": -17.4, "rev-vdW-DF2": -17.5, "RPBE": -28.8, "ωB97M-V": -16.8}, "spread_in_decades": 1.4}, {"celsius": 350, "log10_per_second": {"r²SCAN+rVV10": -14.7, "CCSD(T) on a cluster": -15.2, "HSE06-D3(BJ)": -14.5, "rev-vdW-DF2": -14.7, "RPBE": -24.2, "ωB97M-V": -14.0}, "spread_in_decades": 1.2}]}, {"of": "From the adsorbed complex over the saddle. The molecule can desorb instead, so this doesn't rank gases by how readily they react.", "rates": [{"celsius": 150, "log10_per_second": {"r²SCAN+rVV10": -15.1, "CCSD(T) on a cluster": -16.4, "HSE06-D3(BJ)": -15.7, "rev-vdW-DF2": -14.1, "RPBE": null, "ωB97M-V": -14.7}, "spread_in_decades": 2.3}, {"celsius": 250, "log10_per_second": {"r²SCAN+rVV10": -9.9, "CCSD(T) on a cluster": -11.0, "HSE06-D3(BJ)": -10.4, "rev-vdW-DF2": -9.1, "RPBE": null, "ωB97M-V": -9.6}, "spread_in_decades": 1.9}, {"celsius": 350, "log10_per_second": {"r²SCAN+rVV10": -6.4, "CCSD(T) on a cluster": -7.3, "HSE06-D3(BJ)": -6.8, "rev-vdW-DF2": -5.7, "RPBE": null, "ωB97M-V": -6.1}, "spread_in_decades": 1.6}]}, {"of": "Backwards from the path's end over the saddle. The molecule can desorb instead, so this doesn't rank gases by how readily they react.", "rates": [{"celsius": 150, "log10_per_second": {"r²SCAN+rVV10": -12.0, "CCSD(T) on a cluster": -13.1, "HSE06-D3(BJ)": -12.8, "rev-vdW-DF2": -11.4, "RPBE": null, "ωB97M-V": -11.7}, "spread_in_decades": 1.7}, {"celsius": 250, "log10_per_second": {"r²SCAN+rVV10": -7.5, "CCSD(T) on a cluster": -8.4, "HSE06-D3(BJ)": -8.1, "rev-vdW-DF2": -7.0, "RPBE": null, "ωB97M-V": -7.3}, "spread_in_decades": 1.4}, {"celsius": 350, "log10_per_second": {"r²SCAN+rVV10": -4.4, "CCSD(T) on a cluster": -5.2, "HSE06-D3(BJ)": -5.0, "rev-vdW-DF2": -4.0, "RPBE": null, "ωB97M-V": -4.2}, "spread_in_decades": 1.2}]}]}, "states": {"about": "All of these are r²SCAN+rVV10's, unless a key names another method. An atom's number is its place in the cell, and a bonded neighbour is any atom within about 1.3 times the sum of the covalent radii, which at a saddle can be a mere contact. Energies count from the surface before the step, with any arriving gas far away. An imaginary wavenumber is from DFT's curvature along a direction that the optimiser's model gave, so its size is a lower limit. Stiff vibrations are the harmonic ones above 1300 cm⁻¹, of the atoms around the reacting bonds alone. A slab's gap and edges are those of the whole thin slab at its k-points, surface states and underside included, so they aren't the material's own. Where a molecule has no bound empty level, its LUMO is a state of its box. The dipole is the whole cell's, and is positive where its positive end is on top.", "in_order": [{"state": "the surface before the step", "is": "a minimum", "lengths_Å": {"F133–Si85": 1.59}, "stiff_vibrations_per_cm": [3558], "bonded_neighbours_Å": {"Si85": "F133 1.59, N99 1.69, N94 1.71, N79 1.72", "F133": "Si85 1.59"}, "bader_charges_e": {"Si85": 3.27, "F133": -0.88}, "gap_eV": {"r²SCAN+rVV10": 4.66, "HSE06-D3(BJ)": 5.05}, "band_edges_from_the_vacuum_eV": {"r²SCAN+rVV10": {"highest_filled": -6.26, "lowest_empty": -1.6}, "HSE06-D3(BJ)": {"highest_filled": -6.92, "lowest_empty": -1.87}}, "dipole_e_Å": -0.94}, {"state": "the arriving gas", "is": "a molecule of SiC₂H₇Cl", "lengths_Å": {"Si142–Cl144": 2.07}, "bonded_neighbours_Å": {"Si142": "H143 1.48, C145 1.86, C149 1.86, Cl144 2.07", "Cl144": "Si142 2.07"}, "bader_charges_e": {"Si142": 2.92, "Cl144": -0.8}, "homo_lumo_gap_eV": {"r²SCAN+rVV10": 7.35, "HSE06-D3(BJ)": 7.63}}, {"state": "the adsorbed complex", "is": "a minimum off the path, the lowest that was found with the gas whole, which may lie at another site", "energy_eV": -0.53, "lengths_Å": {"Si142–Cl144": 2.07, "Si142–F138": 3.25, "H143–H130": 2.09}, "bonded_neighbours_Å": {"H130": "N97 1.01", "F138": "Si90 1.60", "Si142": "H143 1.49, C145 1.85, C149 1.85, Cl144 2.07", "H143": "Si142 1.49", "Cl144": "Si142 2.07"}, "bader_charges_e": {"H130": 0.42, "F138": -0.89, "Si142": 2.92, "H143": -0.7, "Cl144": -0.79, "sum over the atoms from the gas": 0.04}, "gap_eV": {"r²SCAN+rVV10": 4.66, "HSE06-D3(BJ)": 5.05}, "dipole_e_Å": -0.82}, {"state": "the path's start", "is": "a minimum", "energy_eV": -0.3, "lengths_Å": {"Cl144–Si85": 4.31, "Si142–F133": 3.32, "Si142–Cl144": 2.07, "F133–Si85": 1.6}}, {"state": "the saddle", "is": "a saddle", "energy_eV": 1.76, "lengths_Å": {"Cl144–Si85": 2.37, "Si142–F133": 1.75, "Si142–Cl144": 2.74, "F133–Si85": 1.89}, "angles_deg": {"Si142–Cl144–Si85": 83, "F133–Si85–Cl144": 73, "Cl144–Si142–F133": 66, "Si85–F133–Si142": 138}, "imaginary_wavenumber_per_cm": 67, "bonded_neighbours_Å": {"Si85": "N99 1.70, N94 1.72, N79 1.79, F133 1.89, Cl144 2.37", "F133": "Si142 1.75, Si85 1.89", "Si142": "H143 1.49, F133 1.75, C149 1.85, C145 1.85", "Cl144": "Si85 2.37"}, "bader_charges_e": {"Si85": 3.18, "F133": -0.94, "Si142": 2.96, "Cl144": -0.74}, "gap_eV": {"r²SCAN+rVV10": 4.66, "HSE06-D3(BJ)": 5.05}, "dipole_e_Å": -0.63}, {"state": "the path's end", "is": "a minimum", "energy_eV": -0.23, "lengths_Å": {"Cl144–Si85": 2.07, "Si142–F133": 1.63, "Si142–Cl144": 3.76, "F133–Si85": 4.29}, "bonded_neighbours_Å": {"Si85": "N99 1.69, N94 1.72, N79 1.73, Cl144 2.07", "F133": "Si142 1.63", "Si142": "H143 1.48, F133 1.63, C149 1.85, C145 1.85", "Cl144": "Si85 2.07"}, "bader_charges_e": {"Si85": 3.18, "F133": -0.89, "Si142": 3.02, "Cl144": -0.79}, "gap_eV": {"r²SCAN+rVV10": 4.66, "HSE06-D3(BJ)": 5.05}, "dipole_e_Å": -0.59}, {"state": "the surface after the step", "is": "a minimum", "lengths_Å": {"Cl144–Si85": 2.07}, "stiff_vibrations_per_cm": [3561], "bonded_neighbours_Å": {"Si85": "N99 1.69, N94 1.72, N79 1.73, Cl144 2.07", "Cl144": "Si85 2.07"}, "bader_charges_e": {"Si85": 3.18, "Cl144": -0.79}, "gap_eV": {"r²SCAN+rVV10": 4.66, "HSE06-D3(BJ)": 5.05}, "band_edges_from_the_vacuum_eV": {"r²SCAN+rVV10": {"highest_filled": -6.3, "lowest_empty": -1.64}, "HSE06-D3(BJ)": {"highest_filled": -6.95, "lowest_empty": -1.9}}, "dipole_e_Å": -0.97}, {"state": "the leaving gas", "is": "a molecule of SiC₂H₇F", "lengths_Å": {"Si142–F133": 1.61}, "bonded_neighbours_Å": {"F133": "Si142 1.61", "Si142": "H143 1.49, F133 1.61, C149 1.85, C145 1.85"}, "bader_charges_e": {"F133": -0.88, "Si142": 3.03}, "homo_lumo_gap_eV": {"r²SCAN+rVV10": 7.66, "HSE06-D3(BJ)": 8.0}}]}, "structures": {"about": "Positions in Å of the reacting groups and the atoms that hold them, with the vacuum along +z. The minima and saddles are r²SCAN+rVV10's. The slab is periodic in its plane, so two bonded atoms may be printed a cell apart.", "the path's start": "N79 2.00 1.40 11.53; Si85 1.55 2.22 12.98; N94 2.19 3.80 13.13; N99 -0.14 2.34 12.95; F133 2.08 1.40 14.25; Si142 1.71 -0.43 16.99; H143 2.39 -1.05 15.82; Cl144 -0.16 0.16 16.35; C145 1.50 -1.70 18.33; H146 0.97 -1.27 19.18; H147 0.93 -2.55 17.96; H148 2.47 -2.06 18.67; C149 2.65 1.07 17.55; H150 3.67 0.80 17.83; H151 2.69 1.81 16.76; H152 2.17 1.52 18.42", "the saddle": "N79 1.95 1.40 11.63; Si85 1.49 2.21 13.16; N94 2.22 3.77 13.15; N99 -0.18 2.38 12.91; F133 2.82 1.18 14.02; Si142 3.27 0.76 15.65; H143 4.45 0.03 15.11; Cl144 0.93 2.17 15.46; C145 2.20 -0.50 16.47; H146 1.64 -0.06 17.30; H147 1.47 -0.91 15.78; H148 2.82 -1.32 16.84; C149 3.90 2.22 16.59; H150 4.90 1.99 16.99; H151 3.99 3.10 15.96; H152 3.23 2.48 17.41", "the path's end": "N79 1.98 1.39 11.57; Si85 1.51 2.23 13.01; N94 2.19 3.80 13.11; N99 -0.17 2.39 12.93; F133 4.58 -0.10 14.89; Si142 4.89 -0.25 16.48; H143 6.17 -1.00 16.54; Cl144 1.91 1.36 14.83; C145 3.50 -1.22 17.21; H146 2.55 -0.67 17.13; H147 3.38 -2.18 16.71; H148 3.68 -1.41 18.27; C149 5.06 1.46 17.16; H150 5.30 1.42 18.23; H151 5.86 2.01 16.66; H152 4.13 2.02 17.05"}, "notes_on_the_results": {"doubts": ["The crystal's own narrow channels run straight through the slab, to its held back. Its lowest empty level lies at its back."]}, "run_times": ["search for a molecule's low forms with the learned potential OrbMol-v2, 2 runs (11 atoms): 16 s each on 8 vCPUs (AMD EPYC).", "search for the step's paths with the learned potential PET-MAD and D3(BJ) (152 atoms): 6,104 s on 16 vCPUs (AMD EPYC).", "r²SCAN+rVV10 relaxation, with the learned potential PET-MAD choosing the steps, 7 runs (141 to 152 atoms): 47 to 114 s each on 16 vCPUs (AMD EPYC, Intel Xeon).", "r²SCAN+rVV10 single point, with a search for lower electronic states, 10 runs (141 to 152 atoms): 64 to 181 s each on 16 vCPUs (AMD EPYC, Intel Xeon, Intel Xeon 6975P-C).", "r²SCAN+rVV10 relaxation of a molecule in the DFT code, with the learned potential PET-MAD choosing the steps, 3 runs (11 atoms): 23 to 40 s each on 8 vCPUs (AMD EPYC).", "r²SCAN+rVV10 single point of a molecule in the DFT code, with a search for lower electronic states, 5 runs (11 atoms): 29 to 47 s each on 8 vCPUs (AMD EPYC).", "r²SCAN+rVV10 search for saddles and their ends in the DFT code, with the learned potential PET-MAD choosing the steps (152 atoms): 1,384 s on 16 vCPUs (Intel Xeon).", "rev-vdW-DF2 single point of a molecule in the DFT code, with a search for lower electronic states, 4 runs (11 atoms): 20 to 42 s each on 8 vCPUs (AMD EPYC, Intel Xeon).", "RPBE single point of a molecule in the DFT code, with a search for lower electronic states, 4 runs (11 atoms): 12 to 15 s each on 8 vCPUs (AMD EPYC).", "HSE06-D3(BJ) single point of a molecule in the DFT code, with a search for lower electronic states, 4 runs (11 atoms): 26 to 62 s each on 8 vCPUs (AMD EPYC, Intel Xeon).", "ωB97M-V single point of a molecule in the DFT code, with a search for lower electronic states, 2 runs (11 atoms): 90 to 154 s each on 8 vCPUs (AMD EPYC, Intel Xeon).", "rev-vdW-DF2 single point, with a search for lower electronic states, 3 runs (141 atoms): 35 to 78 s each on 16 vCPUs (AMD EPYC, Intel Xeon).", "RPBE single point, with a search for lower electronic states, 3 runs (141 atoms): 25 to 36 s each on 16 vCPUs (AMD EPYC).", "HSE06-D3(BJ) single point, with a search for lower electronic states, 3 runs (141 atoms): 12 to 18 s each on one H200.", "ωB97M-V single point, with a search for lower electronic states, 3 runs (141 atoms): 25 to 32 s each on one H200.", "rev-vdW-DF2 single points on 4 structures in the DFT code, with a search for lower electronic states (152 atoms): 288 s on 16 vCPUs (Intel Xeon).", "RPBE single points on 4 structures in the DFT code, with a search for lower electronic states (152 atoms): 151 s on 16 vCPUs (AMD EPYC).", "HSE06-D3(BJ) single points on 4 structures in the DFT code, with a search for lower electronic states (152 atoms): 62 s on one H100.", "ωB97M-V single points on 4 structures in the DFT code, with a search for lower electronic states (152 atoms): 119 s on one H100.", "r²SCAN+rVV10 force constants by finite differences in the DFT code, 5 runs (141 to 152 atoms): 464 to 3,071 s each on 16 vCPUs (AMD EPYC, Intel Xeon).", "r²SCAN+rVV10 force constants by finite differences in the DFT code, 2 runs (11 atoms): 246 to 570 s each on 8 vCPUs (AMD EPYC, Intel Xeon).", "search for bound states with the learned potential PET-MAD and D3(BJ) (152 atoms): 325 s on 16 vCPUs (Intel Xeon).", "search for low forms with the learned potential PET-MAD and D3(BJ) (141 atoms): 1,810 s on 16 vCPUs (AMD EPYC).", "r²SCAN+rVV10 relaxation of a molecule in the DFT code, with the learned potential OrbMol-v2 choosing the steps, 2 runs (11 atoms): 19 to 21 s each on 16 vCPUs (AMD EPYC).", "a run of the DFT code that needed more memory, 2 runs (11 atoms): 24 to 42 s each on 8 vCPUs (AMD EPYC).", "ωB97M-V single point of a molecule in the DFT code, with a search for lower electronic states (11 atoms): 19 s on one H100.", "ωB97M-V single point of a molecule in the DFT code, with a search for lower electronic states (11 atoms): 17 s on one H200.", "single points of a molecule or a capped cluster in HSE06-D3(BJ), ωB97M-V, r²SCAN+rVV10, in a triple-zeta basis, in the DFT code, 7 runs (11 to 22 atoms): 9 to 38 s each on 8 vCPUs (AMD EPYC, AMD EPYC 9755, Intel Xeon).", "CCSD(T) of a molecule or a capped cluster in a triple-zeta basis, with MP2 in a quadruple-zeta one, in the DFT code, 4 runs (11 atoms): 28 to 78 s each on 8 vCPUs (AMD EPYC, AMD EPYC 9755, Intel Xeon).", "CCSD(T) of a molecule or a capped cluster in a triple-zeta basis, with MP2 in a quadruple-zeta one, in the DFT code, 3 runs (22 atoms): 138 to 277 s each on 16 vCPUs (Intel Xeon)."]}